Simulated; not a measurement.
{"series": "Permittivity and gap: perovskite SrTiO₃ with 4 La for Sr and 4 M for Ti in 8 formula units, with its cations in a quasi-random order, stress-free", "what_changes": "M", "about": "These values are gathered from the members' own records, and the series may have further members that aren't given here. A pair of members is compared in the methods that have both. The methods disagree on it if two put it in opposite orders, each by more than any stated margin, and it's otherwise too close to tell if one is within that margin. Signs are counted likewise. A percentage is null where the mean size is within the margin. Agreement between methods doesn't show that they're right.", "quantities": [{"quantity": "1000 over the mean static permittivity", "methods_and_checks": ["DFT in VASP at 0 K, in small ordered cells, from structures that the learned potential PET-MAD proposed. Each functional has its own relaxations. A ferroelectric cell's permittivity is that of one frozen domain. So a dopant or strain that makes it more polar can lower it here, and yet raise it at room temperature, by bringing the Curie point nearer. No such permittivity has a check against measurements. Of the checks against measurements that bear on such cells, r²SCAN+rVV10 passed 2 and missed 3, as the members' records say. It missed the check of changes with doping and alloying. A doped cell is one arrangement in one shape of cell, either of which can decide the sign of a change. Undoped SrTiO₃ is slightly ferroelectric here in r²SCAN+rVV10 and PBEsol, but not in the LDA, so a change that undoes this can raise its permittivity. The real crystal isn't polar even when cold, because of its ions' quantum motion, which is left out here."], "members": [{"member": "Al", "note": "As the cell repeats, its added La and Al atoms form an endless network of sites under 4 Å apart. By formal charges, its ions' shifts give a polarisation in µC/cm² of 1.2 in r²SCAN+rVV10, 1.4 in PBEsol and 1.4 in the LDA.", "r²SCAN+rVV10": 23.3, "PBEsol": 21.0, "LDA": 24.4}, {"member": "Ga", "note": "As the cell repeats, its added La and Ga atoms form an endless network of sites under 4 Å apart. By formal charges, its ions' shifts give a polarisation in µC/cm² of 1.8 in r²SCAN+rVV10, 2.8 in PBEsol and 1.8 in the LDA. Its own record lists a doubt.", "r²SCAN+rVV10": 17.3, "PBEsol": 15.4, "LDA": 19.3}, {"member": "Sc", "note": "As the cell repeats, its added La and Sc atoms form an endless network of sites under 4 Å apart. By formal charges, its ions' shifts give a polarisation in µC/cm² of 10.4 in r²SCAN+rVV10, 11.6 in PBEsol and 9.7 in the LDA. Its own record lists a doubt.", "r²SCAN+rVV10": 19.5, "PBEsol": 20.0, "LDA": 17.1}], "agreement": {"margin": 0.4, "all methods": {"on_each_member's_sign": {"agree": 3, "disagree": 0}, "on_each_pair's_order": {"agree": 2, "disagree": 1}}, "PBEsol against r²SCAN+rVV10": {"on_each_member's_sign": {"agree": 3, "disagree": 0}, "on_each_pair's_order": {"agree": 3, "disagree": 0}, "mean_difference": -1.23, "mean_absolute_difference_as_percent_of_the_mean_size": 7.8, "mean_absolute_difference_in_changes_between_members_as_percent_of_their_mean_size": 46.7}, "LDA against r²SCAN+rVV10": {"on_each_member's_sign": {"agree": 3, "disagree": 0}, "on_each_pair's_order": {"agree": 2, "disagree": 1}, "mean_difference": 0.233, "mean_absolute_difference_as_percent_of_the_mean_size": 9.2, "mean_absolute_difference_in_changes_between_members_as_percent_of_their_mean_size": 73.3}}}, {"quantity": "the permittivity between fields of ±1 MV/cm along the most polarisable axis", "methods_and_checks": ["DFT in VASP at 0 K, in small ordered cells, from structures that the learned potential PET-MAD proposed. Each functional has its own relaxations. Of the checks against measurements that bear on such cells, r²SCAN+rVV10 passed none and missed 1, as the members' records say. A doped cell is one arrangement in one shape of cell, either of which can decide the sign of a change."], "members": [{"member": "Al", "note": "As the cell repeats, its added La and Al atoms form an endless network of sites under 4 Å apart.", "r²SCAN+rVV10": 42.9, "PBEsol": 47.1, "LDA": 40.9}, {"member": "Ga", "note": "As the cell repeats, its added La and Ga atoms form an endless network of sites under 4 Å apart. Its own record lists a doubt.", "r²SCAN+rVV10": 57.2, "PBEsol": 63.5, "LDA": 51.5}, {"member": "Sc", "note": "As the cell repeats, its added La and Sc atoms form an endless network of sites under 4 Å apart. The field switches it in every functional. Its own record lists a doubt.", "r²SCAN+rVV10": 95.3, "PBEsol": 99.8, "LDA": 84.6}], "agreement": {"margin": 2.5, "all methods": {"on_each_member's_sign": {"agree": 3, "disagree": 0}, "on_each_pair's_order": {"agree": 3, "disagree": 0}}, "PBEsol against r²SCAN+rVV10": {"on_each_member's_sign": {"agree": 3, "disagree": 0}, "on_each_pair's_order": {"agree": 3, "disagree": 0}, "mean_difference": 5.0, "mean_absolute_difference_as_percent_of_the_mean_size": 7.7, "mean_absolute_difference_in_changes_between_members_as_percent_of_their_mean_size": 4.0}, "LDA against r²SCAN+rVV10": {"on_each_member's_sign": {"agree": 3, "disagree": 0}, "on_each_pair's_order": {"agree": 3, "disagree": 0}, "mean_difference": -6.13, "mean_absolute_difference_as_percent_of_the_mean_size": 9.4, "mean_absolute_difference_in_changes_between_members_as_percent_of_their_mean_size": 16.6}}}, {"quantity": "the gap, in eV", "methods_and_checks": ["DFT in VASP at 0 K, in small ordered cells, from structures that the learned potential PET-MAD proposed. Each functional has its own relaxations, but for the hybrids and any G₀W₀, which are on the r²SCAN+rVV10 structures. Of the checks against measurements that bear on such cells, HSE06 passed 1 and missed none, as the members' records say. A doped cell is one arrangement in one shape of cell, either of which can decide the sign of a change."], "members": [{"member": "Al", "note": "As the cell repeats, its added La and Al atoms form an endless network of sites under 4 Å apart.", "r²SCAN+rVV10": 2.73, "PBEsol": 2.41, "LDA": 2.41, "HSE06": 3.91, "dielectric-dependent hybrid": 4.09}, {"member": "Ga", "note": "As the cell repeats, its added La and Ga atoms form an endless network of sites under 4 Å apart. Its own record lists a doubt.", "r²SCAN+rVV10": 2.91, "PBEsol": 2.55, "LDA": 2.53, "HSE06": 4.1, "dielectric-dependent hybrid": 4.22}, {"member": "Sc", "note": "As the cell repeats, its added La and Sc atoms form an endless network of sites under 4 Å apart. Its own record lists a doubt.", "r²SCAN+rVV10": 2.9, "PBEsol": 2.55, "LDA": 2.41, "HSE06": 4.1, "dielectric-dependent hybrid": 4.23}], "agreement": {"margin": 0.02, "all methods": {"on_each_member's_sign": {"agree": 3, "disagree": 0}, "on_each_pair's_order": {"agree": 1, "disagree": 0, "too_close_to_tell": 2}}, "PBEsol against r²SCAN+rVV10": {"on_each_member's_sign": {"agree": 3, "disagree": 0}, "on_each_pair's_order": {"agree": 2, "disagree": 0, "too_close_to_tell": 1}, "mean_difference": -0.343, "mean_absolute_difference_as_percent_of_the_mean_size": 12.1, "mean_absolute_difference_in_changes_between_members_as_percent_of_their_mean_size": 22.2}, "LDA against r²SCAN+rVV10": {"on_each_member's_sign": {"agree": 3, "disagree": 0}, "on_each_pair's_order": {"agree": 1, "disagree": 0, "too_close_to_tell": 2}, "mean_difference": -0.397, "mean_absolute_difference_as_percent_of_the_mean_size": 13.9, "mean_absolute_difference_in_changes_between_members_as_percent_of_their_mean_size": 94.4}, "HSE06 against r²SCAN+rVV10": {"on_each_member's_sign": {"agree": 3, "disagree": 0}, "on_each_pair's_order": {"agree": 2, "disagree": 0, "too_close_to_tell": 1}, "mean_difference": 1.19, "mean_absolute_difference_as_percent_of_the_mean_size": 41.8, "mean_absolute_difference_in_changes_between_members_as_percent_of_their_mean_size": 11.1}, "dielectric-dependent hybrid against r²SCAN+rVV10": {"on_each_member's_sign": {"agree": 3, "disagree": 0}, "on_each_pair's_order": {"agree": 2, "disagree": 0, "too_close_to_tell": 1}, "mean_difference": 1.33, "mean_absolute_difference_as_percent_of_the_mean_size": 46.8, "mean_absolute_difference_in_changes_between_members_as_percent_of_their_mean_size": 27.8}}}]}